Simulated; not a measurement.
{"formula": "Zr9Mo4Ir", "space_group": "P6_3/mmc", "property": "optical response and colour of a metal", "method": {"name": "r²SCAN", "program": "dft", "known_error": "In our tests on 21 metals, its reflectance near 633 nm missed the measured one by 4 percentage points in the median, but by 19 to 28 in copper, TiN and AuAl₂, and in an earlier test by 38 in VN."}, "notes": ["The spectrum is that of independent particles, without local fields or spin–orbit coupling. The free electrons' damping isn't calculated, but taken as 0.1 eV. The transitions between bands are smeared by 0.1 eV, and their lifetimes, which would smooth peaks and dips, are left out.", "A reflectance is a flat surface's at normal incidence, and the colour is that of its mirror reflection in daylight. They and ε are means over polarisations. The film is free-standing and has that mean ε, and the sunlight is AM1.5G. The sphere is far smaller than the wavelength, and a value for a range is a mean over photon energy.", "The lowest plasmon is taken as the first energy at which ε₁ rises through zero with an ε₂ under 2, or under 5 if that zero is sharp. The strongest peak of energy loss can lie far higher. Over 8 eV ε₁ often grazes zero, so the plasmon can be many eV wide, and another zero could have counted. Its energy hasn't been tested against measurement."], "values": {"unscreened_plasma_energy_of_free_electrons_eV": 2.12, "polarisation_of_plasmon_and_onset": "none, as they are those of the mean ε", "lowest_plasmon_eV": 18.37, "interband_onset_eV": null, "reflectance_percent": {"450 nm": 57, "550 nm": 58, "633 nm": 62, "650 nm": 63}, "permittivity_at_633_nm": {"ε1": -5.1, "ε2": 27}, "interband_ε2": {"0.5 eV": 120, "0.75 eV": 75, "1 eV": 56, "1.25 eV": 44, "1.5 eV": 37, "2 eV": 26, "3 eV": 19, "5 eV": 10}, "plasmonic_quality_−ε1/ε2_at_633_nm": 0.19, "colour_CIELAB": {"L*": 81, "a*": 1, "b*": 1, "C*": 2}, "sunlight_absorbed_by_an_opaque_piece_percent": 36, "daylight_through_a_10_nm_film_percent": 18, "width_of_hyperbolic_range_eV": 0.0, "absorption_of_a_small_sphere_in_water_um2_per_um3": {"400 to 700 nm": 12, "700 to 1350 nm": 3.6}, "mean_interband_ε2_from_800_to_2500_nm": 61}, "structure": {"cell": {"a": 8.873, "c": 8.466}, "sites": [["Zr", "6h", 0.5427, 0.0854, 0.25], ["Zr", "12k", 0.1978, 0.3956, 0.0542], ["Mo", "2a", 0, 0, 0], ["Mo", "6h", 0.8909, 0.7818, 0.25], ["Ir", "2c", "1/3", "2/3", 0.25]], "relaxed_in": "r²SCAN", "starting_structure": "a guess, made by putting other elements into another crystal's structure, and relaxing or resizing it with learned potentials"}, "ground_state": {"method": "r²SCAN", "program": "dft", "energy_above_hull_meV_per_atom": 19, "magnetic_order": "none"}, "notes_on_the_results": {"notes": ["The free electrons' plasma energy is 2.12 eV (2.1 across c and 2.2 along c). With the transitions between bands, the lowest plasmon lies at 18.37 eV, where the mean ε₁ rises through zero and ε₂, with the free electrons' part, is 0.68.", "The mean ε₂ of the transitions between bands is already over 1 at 0.3 eV, the lowest energy that is looked at, so no onset is given. A clear window, in which it stays under 1 just above the plasmon, is looked for only where the plasmon lies under 5 eV.", "At 633 nm, depending on the polarisation, it reflects 63% across c and 59% along c, a contrast of 4 points.", "The absorption of a small sphere of it in water has no strong, clear peak between 0.5 and 5 eV, but rises to 51 μm² per μm³ by 5 eV. The sphere's plasmon needs ε₁ near −3.5 and a small ε₂.", "From 2.06 eV to 2.47 eV, ε₁ is negative for one polarisation and positive for another, and that is the widest of several such stretches. But to count as hyperbolic it has to be larger in size than ε₂ in both, and no such range is 0.05 eV wide. Within that stretch it comes nearest at 2.28 eV, where ε is −4.6 + 23i across c and 4.4 + 25i along c."]}, "run_times": {"this_property": ["r²SCAN single point with independent-particle optics (28 atoms, 5×5×5 k-mesh, 486 bands, k·p interpolation between the k-points): 2.9 min on 16 vCPUs (Intel Xeon)."]}}